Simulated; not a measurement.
{"formula": "Hf2FeZn", "space_group": "P4/mmm", "property": "optical response and colour of a metal", "method": {"name": "r²SCAN", "program": "our DFT code", "known_error": "In our tests on 21 metals, its reflectance near 633 nm missed the measured one by 4 percentage points in the median, but by 19 to 28 in copper, TiN and AuAl₂, and in an earlier test by 38 in VN."}, "notes": ["The spectrum is that of independent particles, without local fields or spin–orbit coupling. The free electrons' damping isn't calculated, but taken as 0.1 eV. The transitions between bands are smeared by 0.1 eV, and their lifetimes, which would smooth peaks and dips, are left out.", "A reflectance is a flat surface's at normal incidence, and the colour is that of its mirror reflection in daylight. They and ε are means over polarisations. The film is free-standing and has that mean ε, and the sunlight is AM1.5G. The sphere is far smaller than the wavelength, and a value for a range is a mean over photon energy. The dip is the lowest clear local minimum from 390 to 750 nm, and its place is only rough.", "These are the figures of the magnetic order that is given, and can change much with that order. The plasma energy and colour can be far off if the moments are false.", "The lowest plasmon is taken as the first energy at which ε₁ rises through zero with an ε₂ under 2, or under 5 if that zero is sharp. The strongest peak of energy loss can lie far higher. Over 8 eV ε₁ often grazes zero, so the plasmon can be many eV wide, and another zero could have counted. Its energy hasn't been tested against measurement.", "The remaining notes are on the crystal's structure and ground state.", "r²SCAN puts the magnetic metals Cr, Fe and Co too low in energy beside many of their compounds, so one that has been made can seem unstable, most of all where that element is among its competing phases.", "r²SCAN can give a metal moments that are too large, or that the real one lacks, and can choose the wrong order."], "structure": {"cell": {"a": 3.234, "c": 6.458}, "sites": [["Hf", "2g", 0, 0, 0.2352], ["Fe", "1c", 0.5, 0.5, 0], ["Zn", "1d", 0.5, 0.5, 0.5]], "relaxed_in": "r²SCAN", "starting_structure": "a calculated one from the Alexandria database"}, "values": {"unscreened_plasma_energy_of_free_electrons_eV": 3.83, "least_unscreened_plasma_energy_over_polarisations_eV": 3.39, "polarisation_of_plasmon_and_onset": "across c", "lowest_plasmon_eV": 15.65, "interband_onset_eV": null, "reflectance_percent": {"450 nm": 48, "550 nm": 44, "633 nm": 46, "650 nm": 46}, "permittivity_at_633_nm": {"ε1": 5.4, "ε2": 16}, "dip_in_reflectance": {"wavelength_nm": 540, "reflectance_percent": 44}, "interband_ε2": {"0.5 eV": 43, "0.75 eV": 37, "1 eV": 28, "1.25 eV": 22, "1.5 eV": 19, "2 eV": 16, "3 eV": 18, "5 eV": 10}, "colour_CIELAB": {"L*": 73, "a*": 2, "b*": -3, "C*": 4}, "sunlight_absorbed_by_an_opaque_piece_percent": 48, "daylight_through_a_10_nm_film_percent": 27, "width_of_hyperbolic_range_eV": 0.0, "absorption_of_a_small_sphere_in_water_um2_per_um3": {"400 to 700 nm": 12, "700 to 1350 nm": 6.0}, "mean_interband_ε2_from_800_to_2500_nm": 30}, "ground_state": {"method": "r²SCAN", "program": "our DFT code", "energy_above_hull_meV_per_atom": 27, "magnetic_order": "ferromagnetic"}, "repeats": [{"of": "a metal's optical spectrum", "report": ["Where the record gives no value, any figure that this repeat has for it isn't a value either.", "Optical spectrum by independent particles, in VASP with r²SCAN, on the structure that r²SCAN relaxed in our DFT code, without local fields or spin–orbit coupling. It takes from our DFT code what the highest bands add to ε₁. The free electrons' damping isn't calculated, but taken as 0.1 eV. VASP smears the transitions by 0.25 eV, against 0.1 in our DFT code, so more of the lowest ones' absorption can show at 0.5 eV.", "Its atoms' moments differ from our DFT code's by up to 3.3 μB, so it may be in another magnetic state. Its values are judged all the same.", "The free electrons' plasma energy is 3.77 eV (4.0 across c and 3.3 along c). The plasmon is given for light polarised across c, where the crystal conducts best. That polarisation's ε₁ first rises through zero at 1.37 eV, but with an ε₂ of 21 that is too damped to count as a plasmon. The lowest zero that is sharp, or has little loss, is the plasmon at 16.20 eV.", "The transitions between bands give a mean ε₂ of 41 at 0.5 eV, 28 at 1 eV, 16 at 2 eV, 18 at 3 eV and 10 at 5 eV. Up to 8 eV, it has a peak of 41 at 0.5 eV. For light polarised across c, their ε₂ is already over 1 at 0.3 eV, the lowest energy that is looked at, so no onset is given. A clear window, in which it stays under 1 just above the plasmon, is looked for only where the plasmon lies under 5 eV.", "At 633 nm (1.96 eV) the mean ε is 5.4 + 17i, which carries no surface plasmon at this wavelength, so that the quality −ε₁/ε₂ counts as 0, and a flat surface reflects 46%, as a mean over polarisations. By axis it reflects 46% across c and 48% along c, a contrast of 2 points.", "It reflects 48% at 450 nm, 45% at 550 nm and 47% at 650 nm, with a dip to 45% at 544 nm. In daylight that is a lightness L* of 73, with a* = 2 (red is positive and green negative) and b* = −2 (yellow is positive and blue negative), for a chroma of 3.", "An opaque piece absorbs 48% of sunlight (AM1.5G), and a free film 10 nm thick, with its ε averaged over directions, would pass 27% of daylight.", "A sphere of it in water, far smaller than the wavelength, has a cross-section for absorption, in μm² for each μm³, of 12 from 400 to 700 nm and 6.1 from 700 to 1350 nm, as means over photon energy. It has no strong, clear peak between 0.5 and 5 eV, but rises to 51 by 5 eV. The sphere's plasmon needs ε₁ near −3.5 and a small ε₂.", "From 800 to 2500 nm the transitions between bands give a mean ε₂ of 29. Within that range their ε₂ is 41 at 0.5 eV, 37 at 0.75 eV, 28 at 1 eV, 22 at 1.25 eV and 19 at 1.5 eV.", "From 0.53 eV to 1.36 eV, ε₁ is negative for one polarisation and positive for another, and that is the widest of several such stretches. But to count as hyperbolic it has to be larger in size than ε₂ in both, and no such range is 0.05 eV wide. Within that stretch it comes nearest at 1.00 eV, where ε is −5.2 + 31i across c and 4.9 + 28i along c.", "These values are from the mean of the spectra on several k-meshes, whose plasma energies are 3.7, 3.7 and 3.8 eV."]}], "notes_on_the_results": {"notes": ["The free electrons' plasma energy is 3.83 eV (4.0 across c and 3.4 along c). The plasmon is given for light polarised across c, where the crystal conducts best. That polarisation's ε₁ first rises through zero at 1.41 eV, but with an ε₂ of 19 that is too damped to count as a plasmon. The lowest zero that is sharp, or has little loss, is the plasmon at 15.65 eV.", "Up to 8 eV, the mean ε₂ of the transitions between bands has a local peak of 47 at 0.6 eV. For light polarised across c, the ε₂ of the transitions between bands is already over 1 at 0.3 eV, the lowest energy that is looked at, so no onset is given. A clear window, in which it stays under 1 just above the plasmon, is looked for only where the plasmon lies under 5 eV.", "At 633 nm, depending on the polarisation, it reflects 45% across c and 47% along c, a contrast of 2 points.", "The absorption of a small sphere of it in water has no strong, clear peak between 0.5 and 5 eV, but rises to 52 μm² per μm³ by 5 eV. The sphere's plasmon needs ε₁ near −3.5 and a small ε₂.", "From 0.45 eV to 1.40 eV, ε₁ is negative for one polarisation and positive for another, and that is the widest of several such stretches. But to count as hyperbolic it has to be larger in size than ε₂ in both, and no such range is 0.05 eV wide. Within that stretch it comes nearest at 0.87 eV, where ε is −8.0 + 34i across c and 5.1 + 33i along c."]}, "run_times": {"this_property": ["Our DFT code, r²SCAN single point with independent-particle optics (4 atoms, 3,600 k-points, 1,800-point k-mesh for the optics, 78 bands, k·p interpolation between the k-points, spin-polarised): 2.6 min on 4 vCPUs (AMD EPYC)."]}}